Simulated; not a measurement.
{"formula": "CuZn3Al12", "space_group": "P4/mmm", "property": "orbital make-up of the electronic states", "method": {"name": "r²SCAN, with Löwdin's projections of the states", "program": "our DFT code", "known_error": "In our tests on 61 crystals, our DFT code and VASP agreed within 0.05 eV on a centre and 1 point on a share nine times in ten, but another choice of orbitals often changes a share by 10 to 60% of itself, and typically moves a centre by 0.1 eV, or by 0.3 for an early metal's d and 0.7 for a metal's p."}, "notes": ["Our DFT code projects the states on free atoms' orbitals, made orthogonal by Löwdin's method, and our own script averages over energy, so counts and shares are approximate.", "A shell's centre is the mean energy of the middle 80% of its filled states, over all its element's atoms, and its marks are the means around their 10% and 90% points. Its count includes its share of the bonds, so a formally empty shell has one too.", "In our tests against measurement (in arXiv:1505.05245 and arXiv:2007.11150), r²SCAN put the d states of Zn and Cd 1.6 to 3.2 eV too high.", "Energies are from the Fermi level, and states are counted down to −12 eV, or −17 for Zn 3d and Al 3p. A shell may have gaps between its marks, so its centre is a mean and needn't be a level. Weight in a distant band can pull a mark far out, and the centre too.", "Densities of states are of both spins, and are converged to about 5%, except beside narrow peaks and in dips. Those at the Fermi level are averaged over about 0.1 eV, so beside a steep edge they take in its tail."], "caution": "Some of these results are doubtful; see the notes after them.", "values": {"filled_shells": {"Cu 3d": {"electrons_per_atom": 9.7, "centre_eV": -3.83, "lower_mark_eV": -4.8, "upper_mark_eV": -2.6}, "Zn 3d": {"electrons_per_atom": 9.9, "centre_eV": -7.96, "lower_mark_eV": -8.2, "upper_mark_eV": -7.5}, "Al 3p": {"electrons_per_atom": 2.3, "centre_eV": -4.58, "lower_mark_eV": -9.0, "upper_mark_eV": -0.9}}, "states_at_the_fermi_level_per_eV_per_atom": 0.36, "mean_states_per_eV_per_atom_in_ranges_from_the_fermi_level": {"−1.5 to 0 eV": 0.33, "−0.3 to 0 eV": 0.35, "0 to 0.3 eV": 0.37, "0 to 1.5 eV": 0.36}, "shares_at_the_fermi_level_percent": {"Al 3p": 54, "Cu 3d": 2, "Zn 3d": 1, "the rest": 43}, "states_at_the_fermi_level_per_eV_per_atom_of_its_element": {"Cu 3d": 0.13, "Zn 3d": 0.019, "Al 3p": 0.26}}, "structure": {"cell": {"a": 3.953, "c": 15.793}, "sites": [["Cu", "1a", 0, 0, 0], ["Zn", "1b", 0, 0, 0.5], ["Zn", "2g", 0, 0, 0.2485], ["Al", "1c", 0.5, 0.5, 0], ["Al", "1d", 0.5, 0.5, 0.5], ["Al", "2h", 0.5, 0.5, 0.247], ["Al", "4i", 0, 0.5, 0.1202], ["Al", "4i", 0, 0.5, 0.3741]], "relaxed_in": "r²SCAN", "starting_structure": "a calculated one from the Alexandria database"}, "ground_state": {"method": "r²SCAN", "program": "our DFT code", "energy_above_hull_meV_per_atom": 63, "magnetic_order": "none"}, "notes_on_the_results": {"notes": ["Within 1.5 eV of the Fermi level the density of states, per eV and atom and averaged over about 0.1 eV, is highest (0.40) at +1.10 eV. Within 1.5 eV of the Fermi level it is lowest (0.30) at −0.85 eV.", "The rest of the states lies in shells that aren't named, such as most elements' outer s, or in no orbital, as between the atoms. At the Fermi level it is so large that the named shells are a poor description. Most metals' empty p shells aren't projected on, so their neighbours' counts and shares take in part of that weight."]}, "run_times": {"this_property": ["Our DFT code, r²SCAN single point with density of states (16 atoms, 243 k-points, 1,445-point k-mesh for the density of states): 17 s on 16 vCPUs (AMD EPYC)."]}}